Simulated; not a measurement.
{"material": "amorphous Mo₇₀B₃₀", "family": "amorphous metals", "design": {"base": "Mo", "second": "B", "second_percent": 30, "third": null, "third_percent": 0, "fourth": null, "fourth_percent": 0}, "nominal_atomic_percent": {"B": 30.0, "Mo": 70.0}, "method": "One cell of this glass, which learned potentials quenched from the melt and DFT then relaxed. One cell's values scatter about the glass's. So fast a quench leaves more disorder than a real glass has, and the composition may really crystallise or unmix. VASP then calculated the cells in r²SCAN at one k-point, without spin. A learned potential proposes how the ions follow a strain, and directions in which it slides are pinned. That can leave one cell's modulus a fifth too high. The moduli are Voigt's averages, an upper bound. Neighbours are counted within the mean of their solid-angle shells, and their means are over the atoms. The mean bond length averages each kind of bond's median. The formation energy is from the elements' crystals and molecules, with no correction.", "check_against_measurements": {"summary": "Against measurements on amorphous metals, this method's mean error, and its root-mean-square error in a change, were: density 3% high and 9% (31 cases); Young's modulus 9% low and 17% (58 cases, and 2 with no value). Over amorphous materials of all sorts, they were 1% high and 2% for 50 bond lengths, and 1% high and 13% for 53 coordination numbers. No formation energy or thermal conductivity was compared. Magnetisations were compared almost only for alloys rich in Fe, Co and Ni. The spins start parallel, so a dilute alloy can keep a moment here and really be no ferromagnet, as Co₄₅Y₅₅ did, with 0.12 T.", "properties": {"density": {"bar": "missed, with an error in a change of 9%, against a bar of 5.5% and 80% for predicting no change", "least_change_taken_as_resolved": "10%"}, "Young's modulus": {"bar": "missed, with an error in a change of 17% (20% among films), against a bar of 11% and 81% for predicting no change", "least_change_taken_as_resolved": "22%"}}}, "caution": "Some of these results are doubtful; see the notes after them.", "atoms_in_the_cell": {"B": 30, "Mo": 70}, "density_g_per_cm3": 9.036, "mean_coordination": 12.04, "mean_bond_length_angstrom": 2.637, "formation_energy_ev_per_atom": -0.012, "failures": ["It gave no elastic constants. The learned potential, which proposes the ions' moves, kept sliding into other minima."], "structure_from_the_learned_potential": {"cubic_cell_side_angstrom": 10.9, "positions_angstrom": {"B": [[7.174, 1.386, 2.092], [10.293, 7.491, 4.549], [2.964, 2.555, 3.484], [3.031, 10.684, 1.657], [8.902, 5.505, 1.968], [9.503, 10.677, 7.446], [1.484, 8.925, 9.915], [8.263, 9.496, 10.297], [4.157, 7.618, 1.884], [0.292, 1.109, 0.018], [6.635, 7.187, 7.714], [3.675, 4.899, 9.925], [0.701, 4.778, 8.621], [1.462, 7.826, 0.553], [0.88, 8.312, 8.309], [9.828, 4.222, 8.42], [8.757, 8.771, 4.799], [4.117, 0.544, 0.457], [0.77, 6.147, 0.386], [6.389, 2.985, 2.306], [2.447, 4.099, 2.823], [7.053, 2.596, 7.882], [5.871, 10.829, 4.647], [9.243, 3.094, 5.079], [3.845, 7.799, 6.366], [5.635, 8.254, 1.049], [5.669, 1.969, 8.722], [10.791, 6.494, 5.866], [6.884, 8.641, 2.234], [10.524, 2.742, 0.351]], "Mo": [[4.575, 6.472, 8.282], [10.332, 7.867, 10.292], [7.92, 10.357, 5.99], [0.823, 10.003, 1.079], [5.742, 4.159, 9.238], [10.28, 8.78, 6.536], [9.184, 9.414, 1.417], [1.741, 2.009, 6.027], [8.357, 8.588, 8.294], [4.293, 3.833, 1.144], [3.099, 8.972, 8.133], [9.303, 2.033, 7.336], [2.054, 0.313, 3.696], [6.488, 10.34, 0.734], [7.794, 5.926, 9.023], [10.281, 6.476, 8.056], [0.242, 4.409, 1.906], [10.717, 7.161, 2.086], [8.407, 7.379, 3.235], [4.805, 1.277, 2.536], [8.357, 3.074, 9.734], [10.076, 0.827, 5.173], [3.701, 2.497, 9.897], [4.876, 4.066, 3.68], [9.749, 5.095, 10.663], [5.778, 9.056, 7.067], [0.665, 2.963, 3.951], [8.896, 0.859, 0.244], [6.081, 8.479, 9.619], [8.684, 3.161, 1.923], [4.301, 1.682, 5.063], [5.406, 3.593, 6.584], [2.201, 0.222, 9.95], [8.196, 7.003, 6.061], [7.361, 4.631, 4.015], [7.001, 4.712, 0.795], [2.065, 6.621, 9.552], [1.332, 5.94, 4.086], [5.852, 6.538, 2.636], [5.6, 6.151, 5.874], [2.033, 1.921, 1.418], [7.742, 10.487, 3.274], [1.041, 10.673, 7.211], [10.501, 9.597, 3.687], [2.821, 4.135, 7.968], [6.359, 8.473, 4.56], [8.12, 4.364, 6.795], [7.167, 1.993, 4.366], [1.644, 4.129, 10.63], [7.532, 0.337, 8.844], [3.754, 7.07, 4.204], [2.882, 4.22, 5.249], [7.811, 7.296, 0.527], [0.525, 2.457, 9.012], [9.764, 5.218, 4.184], [6.192, 2.006, 0.161], [3.787, 9.983, 5.411], [2.667, 6.072, 1.589], [4.792, 9.541, 2.813], [4.892, 10.852, 9.32], [3.545, 8.927, 0.173], [5.004, 6.376, 0.037], [10.406, 10.356, 9.417], [1.645, 8.461, 5.41], [5.947, 0.877, 6.784], [10.44, 1.237, 2.289], [0.152, 4.192, 6.459], [2.233, 8.6, 2.736], [3.346, 1.168, 7.668], [2.022, 6.38, 6.863]]}}, "structure_relaxed_by_dft": {"cubic_cell_side_angstrom": 10.897, "positions_angstrom": {"B": [[7.177, 1.415, 2.105], [10.343, 7.321, 4.464], [3.132, 2.58, 3.064], [3.023, 10.664, 1.598], [8.866, 5.504, 1.984], [9.542, 10.568, 7.413], [1.454, 8.929, 9.901], [8.187, 9.482, 10.288], [4.168, 7.597, 1.914], [0.182, 1.047, 0.077], [6.671, 7.068, 7.721], [3.631, 4.908, 9.969], [0.567, 4.733, 8.787], [1.426, 7.823, 0.515], [0.851, 8.295, 8.308], [9.778, 4.174, 8.429], [8.737, 8.892, 4.774], [4.189, 0.445, 0.406], [0.749, 6.14, 0.379], [6.359, 3.039, 2.342], [2.425, 4.069, 2.528], [7.102, 2.562, 7.815], [5.79, 0.163, 4.476], [9.451, 2.977, 5.179], [3.902, 7.853, 6.349], [5.6, 8.271, 1.065], [5.671, 1.982, 8.659], [10.7, 6.367, 5.831], [6.872, 8.674, 2.226], [10.481, 2.703, 0.428]], "Mo": [[4.541, 6.352, 8.147], [10.288, 7.837, 10.304], [7.859, 10.353, 6.042], [0.815, 9.988, 1.065], [5.752, 4.178, 9.227], [10.351, 8.67, 6.424], [9.175, 9.385, 1.391], [1.483, 1.916, 6.226], [8.395, 8.542, 8.286], [4.29, 3.808, 1.118], [3.107, 8.988, 8.142], [9.328, 1.936, 7.296], [2.104, 0.347, 3.62], [6.463, 10.307, 0.708], [7.844, 5.828, 9.008], [10.257, 6.431, 8.03], [0.206, 4.351, 2.009], [10.666, 7.08, 2.102], [8.369, 7.404, 3.278], [4.848, 1.269, 2.461], [8.28, 3.012, 9.729], [10.272, 0.473, 5.197], [3.724, 2.468, 9.925], [4.738, 4.255, 3.634], [9.809, 5.011, 10.654], [5.851, 8.946, 7.109], [1.03, 2.917, 4.015], [8.842, 0.849, 0.316], [6.087, 8.406, 9.616], [8.612, 3.196, 1.876], [4.096, 1.907, 4.948], [5.437, 3.627, 6.586], [2.186, 0.246, 9.996], [8.202, 7.039, 5.999], [7.301, 4.625, 3.978], [6.919, 4.756, 0.835], [2.018, 6.642, 9.522], [1.43, 5.87, 4.155], [5.924, 6.595, 2.635], [5.678, 6.191, 5.771], [1.986, 1.893, 1.267], [7.804, 10.468, 3.24], [1.014, 10.646, 7.471], [10.598, 9.404, 3.591], [2.656, 4.162, 8.097], [6.305, 8.626, 4.587], [8.162, 4.317, 6.766], [7.3, 2.0, 4.403], [1.639, 4.105, 10.743], [7.548, 0.339, 8.818], [3.744, 7.12, 4.211], [3.115, 4.395, 5.679], [7.78, 7.277, 0.512], [0.416, 2.444, 9.116], [9.786, 5.104, 4.171], [6.165, 1.999, 0.131], [3.955, 10.169, 5.704], [2.623, 6.11, 1.543], [4.728, 9.581, 2.826], [4.9, 10.784, 9.215], [3.527, 8.909, 0.195], [4.935, 6.405, 0.003], [10.303, 10.337, 9.488], [1.874, 8.93, 5.385], [5.953, 0.948, 6.678], [10.394, 1.31, 2.485], [0.165, 4.223, 6.504], [2.21, 8.541, 2.673], [3.37, 1.378, 7.664], [1.902, 6.699, 6.791]]}}, "notes_on_the_results": {"known_limit": "The mean bond length averages each kind of bond's median length, by their numbers. So it isn't a true mean, and can't show a tail of long bonds. This method's moduli of metallic glasses are probably too high for r²SCAN, because DFT's stresses are taken along the ions' moves that a learned potential proposes. "}, "run_times": ["melt and quench on the learned potential PET-MAD-S 1.6 (with VASP's single points, to correct its pressure), 6 runs (100 atoms): 5,164 to 6,018 s each on 4 vCPUs (AMD EPYC).", "r²SCAN relaxation in VASP, 6 runs (100 atoms): 1,221 to 3,473 s each on 16 vCPUs (AMD EPYC).", "r²SCAN elastic constants in VASP, with no result: 342 s on 16 vCPUs (AMD EPYC).", "r²SCAN elastic constants in VASP, 5 runs (100 atoms): 1,393 to 2,143 s each on 16 vCPUs (AMD EPYC)."]}